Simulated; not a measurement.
{"formula": "LiBa2Cu3O6", "space_group": "Fmmm", "property": "Bader charges", "method": {"name": "r²SCAN, with Bader's analysis of the density", "program": "our DFT code", "known_error": "In our tests on over 100 crystals, our DFT code's and VASP's mean charges of an element differed by 0.01 e in the median, and by about 0.3 e at most, in perchlorates, where our DFT code's match a calculation with all the electrons."}, "notes": ["Sites are numbered by element in the order of the structure's list, and are given only where an element's atoms differ by 0.05 e or more.", "A Bader charge is not an oxidation state: in a salt it's usually smaller, and in an alloy it also counts how the atoms share the space.", "Our own script averages the atoms' charges, and gives any maximum of the density on a bond between two like atoms of a non-metal or metalloid to those atoms.", "The remaining notes are on the crystal's structure and ground state.", "r²SCAN can choose the wrong magnetic order, or give one to a crystal that really has none."], "caution": "The crystal's structure or ground state is in some doubt; see the notes after the results.", "structure": {"cell": {"a": 8.256, "b": 11.451, "c": 13.998}, "sites": [["Li", "8i", 0, 0, 0.1662], ["Ba", "8f", 0.25, 0.25, 0.25], ["Ba", "8h", 0, 0.2696, 0], ["Cu", "8g", 0.1802, 0, 0], ["Cu", "16n", 0.1565, 0, 0.347], ["O", "16m", 0, 0.114, 0.3074], ["O", "32p", 0.1902, 0.1091, 0.0954]], "relaxed_in": "r²SCAN", "starting_structure": "a measured one from the Crystallography Open Database"}, "values": {"mean_charges_e": {"Li": 0.91, "Ba": 1.6, "Cu": 1.02, "O": -1.19}, "charges_of_unlike_sites_e": {"Cu1": 1.13, "Cu2": 0.97, "O1": -1.25, "O2": -1.17}, "mean_basin_volumes_Å3": {"Li": 3.4, "Ba": 23.2, "Cu": 11.1, "O": 13.7}}, "ground_state": {"method": "r²SCAN", "program": "our DFT code", "energy_above_hull_meV_per_atom": 0, "magnetic_order": "antiferromagnetic"}, "notes_on_the_results": {"notes": ["The remaining notes are on the crystal's structure and ground state.", "Without a U, the gap in r²SCAN of a compound with moments on an open d shell can be several times too narrow."]}, "run_times": {"this_property": ["Our DFT code, r²SCAN single point with Bader charges (48 atoms, 64 k-points, spin-polarised): 66 s on 16 vCPUs (AMD EPYC)."]}}